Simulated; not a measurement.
{"formula": "WO3", "space_group": "P4/ncc", "property": "band gap", "method": {"name": "HSE06, without phonons or spin–orbit coupling, but for the values that name the coupling", "program": "dft", "known_error": "In our tests on 25 oxides of early transition metals to which it gave 2 to 4 eV, HSE06 missed the measured gap, mostly an edge of absorption, by 0.4 eV on average, and was usually too wide."}, "notes": ["The change that spin–orbit coupling makes to the gap is from HSE06 made self-consistent with it."], "caution": "The crystal's structure or ground state is in some doubt; see the notes after the results.", "structure": {"origin_choice": 2, "cell": {"a": 5.221, "c": 7.946}, "sites": [["W", "4c", 0.25, 0.25, 0.2141], ["O", "4c", 0.25, 0.25, 0.4952], ["O", "8f", 0.0442, 0.9558, 0.25]], "relaxed_in": "r²SCAN", "starting_structure": "a calculated one from the Materials Project"}, "values": {"band_gap_eV": 2.37, "gap_type": "direct", "valence_top_at": "Γ", "conduction_bottom_at": "Γ", "least_direct_gap_eV": 2.37, "band_gap_with_spin_orbit_eV": 2.33, "least_direct_gap_with_spin_orbit_eV": 2.33}, "measured": ["Measured on WO3 (P21/c): band gap 2.8 eV (n-type).", "Measured on WO3 (monoclinic): band gap 2.6 eV (approximate value).", "Measured on WO3 (phase not stated): band gap 2.8 eV (indirect, approximate).", "Measured on WO3 (P21/c): smallest direct gap 3.5 eV (direct optical gap, photoelectrochemical)."], "ground_state": {"method": "r²SCAN", "program": "dft", "energy_above_hull_meV_per_atom": 5, "band_gap_eV": 1.53, "band_gap_with_spin_orbit_eV": 1.49, "magnetic_order": "none"}, "notes_on_the_results": {"notes": ["The remaining notes are on the crystal's structure and ground state.", "The crystal lies 5 meV per atom above another structure of this formula, a measured one (COD 2106293) in space group P-1."]}, "run_times": {"this_property": ["HSE06 single point with band energies (16 atoms, 75 k-points, bands at 1 k-point): 27 s on 16 vCPUs (AMD EPYC).", "HSE06 single point (16 atoms, 32 k-points): 10 s on 16 vCPUs (AMD EPYC).", "HSE06+SOC single point (16 atoms, 32 k-points): 84 s on 16 vCPUs (AMD EPYC).", "Together these used 32 vCPU-minutes."]}}